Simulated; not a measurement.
{"formula": "Ag3InTiS4", "space_group": "P-43m", "property": "spin–orbit splittings at the band edges", "method": {"name": "r²SCAN with spin–orbit coupling", "program": "dft", "known_error": "In our tests on 11 semiconductors with no atom heavier than tellurium, r²SCAN's split-off energies were typically 5% under the measured ones (in Carrier and Wei, arXiv:cond-mat/0403409), while its gaps are usually too narrow, and its spin splittings have had only one test against measurement (Sakano et al., arXiv:1205.3005)."}, "notes": ["The bands, and so the gap, were made self-consistent with spin–orbit coupling, with no atom moved.", "Coordinates of k are in the reciprocal axes of the conventional cell.", "The remaining notes are on the crystal's structure and ground state.", "r²SCAN+rVV10 puts Cu's and Ag's filled d levels too high, so such a compound's gap is typically 0.6 to 1.1 eV too narrow, and can close."], "values": {"r²SCAN_gap_without_the_coupling_eV": 1.69, "r²SCAN_gap_with_the_coupling_eV": 1.63, "valence_top_at": "R", "conduction_bottom_at": "near k = (0.5, 0.04, 0)", "valence_split_off_energy_eV": 0.075, "valence_spin_splitting_meV": 0, "valence_spin_splitting_coefficient_α_eV_Å": "under 0.05", "conduction_spin_splitting_meV": 14, "conduction_spin_splitting_coefficient_α_eV_Å": 0.16}, "structure": {"cell": {"a": 6.078}, "sites": [["Ag", "3c", 0, 0.5, 0.5], ["In", "1a", 0, 0, 0], ["Ti", "1b", 0.5, 0.5, 0.5], ["S", "4e", 0.2812, 0.2812, 0.2812]], "relaxed_in": "r²SCAN+rVV10", "starting_structure": "a calculated one from the Open Quantum Materials Database"}, "ground_state": {"method": "r²SCAN+rVV10", "program": "dft", "energy_above_hull_meV_per_atom": 172, "magnetic_order": "none"}, "notes_on_the_results": {"notes": ["Without the coupling, the valence edge at R is a threefold level. With it, the edge there is twofold, counting spins, and a fourfold level lies 75 meV lower, which is the split-off energy. The coupling has the reverse of its sign in p orbitals, so papers often give this energy a minus sign.", "Without the coupling, the conduction edge isn't a threefold level that lies clear of the other bands, so it gets no split-off energy.", "Spins at the valence edge: the band's two branches lie within 1 meV of each other. Near R they have no splitting that is linear in k, or one with a coefficient under 0.05 eV Å.", "Spins at the conduction edge: the band's two branches lie 14 meV apart. The edge lies 0.043 Å⁻¹ from X, where time reversal makes them meet, and 2.0 meV lower than the band there. Near X they part by 2αk, with a linear coefficient α of 0.16 eV Å across [1 0 0] and next to nothing along it. The spins turn the opposite way to k as k goes round the point, in Dresselhaus's pattern. Their component along any one axis makes up at most 50% of their squared length, with each direction of k weighted by its splitting squared. The points that are equivalent to it, or nearly, have other axes, and over them all the share is 33%. Rashba's pattern makes up 0% of the spins' squared length, with the same weights."]}, "run_times": {"this_property": ["r²SCAN single point, 2 runs (9 atoms): 6 s (54 k-points) and 9 s (256 k-points) on 4 vCPUs (AMD EPYC).", "r²SCAN single point with band energies, 2 runs (9 atoms, 54 k-points): 10 s (bands at 13 k-points) and 11 s (bands at 19 k-points) on 4 vCPUs (AMD EPYC).", "r²SCAN+SOC single point with band energies (9 atoms, 54 k-points, with a search for the band edges over many further k-points): 19 s on 16 vCPUs (AMD EPYC).", "Together these used 7.5 vCPU-minutes."]}}